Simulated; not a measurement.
{"formula": "Bi2WO6", "space_group": "Aea2", "property": "a calculation that gave no result", "of": {"calculation": "a search for hops in a learned potential", "settings": {"ion": "O", "by": "vacancy"}}, "method": {"name": "a search for hops in a learned potential, for the crystal as relaxed in r²SCAN", "program": "UPET 0.3.1, and the DFT code"}, "structure": {"cell": {"a": 5.496, "b": 16.562, "c": 5.518}, "sites": [["Bi", "8b", 0.0246, 0.1733, 0], ["W", "4a", 0, 0, 0.463], ["O", "8b", 0.0774, 0.1071, 0.3889], ["O", "8b", 0.2341, 0.2494, 0.7131], ["O", "8b", 0.2434, 0.4795, 0.1703]], "relaxed_in": "r²SCAN", "starting_structure": "a calculated one from the Materials Project"}, "ground_state": {"method": "r²SCAN", "program": "dft", "energy_above_hull_meV_per_atom": 0, "magnetic_order": "none"}, "notes_on_the_results": {"notes": ["No barrier is given for O by vacancies in all three directions, since the search in the learned potential failed to reach the saddle of a hop that may decide the barrier, and a second search, in PET-OMat, gave no sound path either. So DFT had no sound path to calculate. The search ran in the learned potential PET-MAD, in a supercell of 72 atoms that repeats every 7.8 Å, with the crystal's lattice held. The vacancy and its saddles were then relaxed again in a cell of 288 atoms (15.6 Å), whose energies are given. The potential has no notion of charge. The vacancy is lowest at O2. It is 0.35 eV higher at O1. A plain vacancy at O3 isn't stable. Energies are counted from the vacancy's lowest form. The vacancy's lowest hops are one from O1 to O1, in which 2 atoms move together, by 2.75 and 2.62 Å, with its saddle at 0.52 eV (0.78 in the smaller cell); one from O2 to O2, of 2.76 Å in the ac plane, at 0.55 eV; one from O2 to O2, of 2.75 Å along a, at 0.57 eV; one from O1 to O1, in which 2 atoms move together, by 2.78 and 2.62 Å, at 0.69 eV; another from O1 to O1, in which 2 atoms move together, by 2.75 and 2.62 Å, at 0.71 eV in the smaller cell. A saddle that is given only for the smaller cell couldn't be followed into the larger. Of 33 candidate hops, 12 were followed to a saddle, and 1 of those proved to be several hops in a row. As the potential relaxes them, without DFT, the hops that it followed to a saddle cross the crystal in all three directions at 1.02 eV, which is at best an upper limit. That figure doesn't count as a value. Halfway along, and roughly relaxed by the potential in the smaller cell, 2 hops whose saddles weren't reached lie at 1.03 eV and 1.16 eV. The search broke down there, so that is no result. One of their bands had its highest image at 3.29 eV when given up, which is no result either. The search was then repeated with PET-OMat as the potential. As the potential relaxes them, without DFT, the hops that it followed to a saddle cross the crystal in all three directions at 1.51 eV, which is at best an upper limit. That figure doesn't count as a value. Halfway along, and roughly relaxed by the potential in the smaller cell, 2 hops whose saddles weren't reached lie at 1.03 eV and 2.02 eV. The search broke down there, so that is no result. Every barrier, place, length and energy here, but the perfect crystal's, comes from structures that the learned potential relaxed and DFT didn't. The potential's own figures are also in doubt, since the top of a hop that may decide the barrier changes from 0.71 to 0.35 eV between supercells of 72 and 288 atoms. Fixed settings of the search for hops, unless a run says otherwise: BFGS relaxes the defect's forms to 0.015 eV/Å or for 150 steps, whichever comes first. A band starts with 5 to 9 images between its ends, and has springs of 1 eV/Å² and the improved tangent. FIRE moves it to 0.3 eV/Å or for 25 steps, and then, with its top image climbing and looser limits for the others, to 0.04 eV/Å or for 80 steps. A band that passes a resting place is split there. A top image that hasn't settled is then moved on its own, by BFGS. A hop is given up if its ends relax to other places, if over 0.12 eV/Å is left on its top image, or if an atom jumps over 2.2 Å between images. In a larger cell BFGS relaxes each form and saddle to 0.01 eV/Å or for 110 steps, with a saddle kept from moving along its band. Any band still running 120 minutes into the search is stopped, and so is any relaxation at 180 minutes. Within one search, any second potential only recalculates the energies, with no atom moved, and its figures aren't given here.", "The remaining notes are on the crystal's structure and ground state.", "Without spin–orbit coupling, a wide gap in r²SCAN of an oxide of Bi is typically within about 10% of the measured edge of absorption."]}, "run_times": {"this_calculation": ["The learned potential PET-MAD, relaxations and nudged elastic bands for a vacancy's hops (71 atoms, at least 12 paths, minima and saddles relaxed again with 287 atoms): 93 min on 16 vCPUs (AMD EPYC).", "The learned potential PET-OMat, relaxations and nudged elastic bands for a vacancy's hops (71 atoms, at least 10 paths, minima and saddles relaxed again with 287 atoms): 74 min on 16 vCPUs (AMD EPYC).", "Together these used 44 vCPU-hours."]}}